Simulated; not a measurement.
{"material": "amorphous Ta₈₈Zr₁₂ oxide", "family": "optical oxide films and glasses", "design": {"base": "Ta", "second": "Zr", "second_percent": 12, "third": null, "third_percent": 0, "fourth": null, "fourth_percent": 0}, "nominal_atomic_percent": {"O": 70.93, "Ta": 25.58, "Zr": 3.49}, "method": "One cell of this glass, which learned potentials quenched from the melt and DFT then relaxed. One cell's values scatter about the glass's. Springs kept the hot anions from pairing. So fast a quench leaves more disorder than a real glass has, and the composition may really crystallise or unmix. VASP then calculated the cells in r²SCAN+rVV10 at one k-point, without spin. A cell counts as relaxed if no force is over 0.15 eV/Å. A learned potential proposes how the ions follow a strain or a field, and directions in which it slides are pinned. That can leave one cell's modulus a fifth too high. The moduli are Voigt's averages, an upper bound. Neighbours are counted within 1.32 times the cation's usual distance to its three nearest anions, and their means are over the cations. The mean bond length averages each kind of bond's median. The formation energy is from the elements' crystals and molecules, whose runs had their own cutoff and k-meshes, with no correction. The electrons' responses are plain r²SCAN's. The spectrum is of independent electrons on a finer mesh, with the empty bands raised by HSE06's shift. Tauc's line is fitted where α is 30,000 to 200,000 per cm, and no gap is given where it ends well below the cells' lowest transitions. The index is at 633 nm, from ε∞ in a finite field, with that spectrum's dispersion.", "check_against_measurements": {"summary": "Against measurements on dense films and bulk glasses of oxides and oxynitrides, this method's mean error, and its root-mean-square error in a change, were: density 1% low and 5% (45 cases); Young's modulus 18% low and 21% (29 cases); index 1% high and 3% (34 cases); dielectric constant κ 3% low and 37% (76 cases); Tauc gap 13% low and 23% (31 cases, and 1 with no value). Over amorphous materials of all sorts, they were 1% high and 2% for 50 bond lengths, and 1% high and 13% for 53 coordination numbers. No formation energy or thermal conductivity was compared.", "properties": {"density": {"bar": "met", "least_change_taken_as_resolved": "12%"}, "Young's modulus": {"bar": "missed, with an error in a change of 21% (23% among films), against a bar of 11% and 64% for predicting no change", "least_change_taken_as_resolved": "26%"}, "refractive index": {"bar": "missed, with an error in a change of 4.1% among films, against a bar of 3.5% and 19% for predicting no change", "least_change_taken_as_resolved": "7%"}, "dielectric constant κ": {"bar": "missed, with an error in a change of 37% (45% among films), against a bar of 15% and 90% for predicting no change", "least_change_taken_as_resolved": "57%"}, "Tauc gap": {"bar": "missed, with an error in a change of 23%, against a bar of 9% and 39% for predicting no change", "least_change_taken_as_resolved": "26%"}, "mean bond length": {"bar": "missed, with an error in a change of 2.7% among films, against a bar of 2% and 22% for predicting no change", "least_change_taken_as_resolved": "4%"}, "mean coordination number": {"bar": "missed, with an error in a change of 13% (15% among films), against a bar of 10% and 69% for predicting no change", "least_change_taken_as_resolved": "17%"}}}, "atoms_in_the_cell": {"O": 73, "Ta": 26, "Zr": 4}, "density_g_per_cm3": 6.855, "youngs_modulus_gpa": 78.495, "mean_coordination": 5.533, "mean_bond_length_angstrom": 1.966, "formation_energy_ev_per_atom": -3.07, "bulk_modulus_gpa": 62.585, "shear_modulus_gpa": 30.402, "failures": [], "structure_from_the_learned_potential": {"cubic_cell_side_angstrom": 11.514, "positions_angstrom": {"O": [[1.258, 0.808, 2.081], [1.886, 4.221, 1.124], [4.887, 10.834, 9.084], [1.551, 10.102, 0.085], [2.532, 3.973, 9.874], [7.268, 7.562, 6.897], [0.937, 6.217, 10.725], [9.207, 5.622, 7.031], [9.504, 9.145, 6.407], [6.946, 4.935, 11.286], [8.867, 4.34, 4.087], [5.376, 7.661, 8.784], [8.73, 9.813, 3.15], [3.695, 2.186, 1.634], [2.749, 8.143, 10.09], [3.381, 10.378, 2.18], [8.54, 0.197, 5.421], [3.907, 2.508, 4.341], [7.056, 5.347, 8.757], [6.206, 10.347, 4.922], [11.176, 8.48, 11.238], [1.255, 8.746, 6.139], [11.109, 10.675, 3.979], [6.684, 4.897, 6.245], [2.508, 6.342, 7.421], [4.627, 6.886, 6.137], [8.324, 0.813, 2.291], [6.779, 6.364, 1.816], [5.494, 1.55, 7.221], [2.275, 6.502, 4.496], [6.186, 2.939, 1.526], [4.617, 4.894, 8.539], [2.494, 11.433, 4.398], [1.24, 1.928, 5.219], [2.51, 0.301, 7.18], [8.245, 2.897, 6.415], [9.702, 10.721, 0.297], [9.031, 1.884, 11.313], [4.042, 5.383, 2.282], [6.647, 1.906, 4.54], [11.463, 3.397, 10.77], [9.593, 1.175, 8.448], [7.093, 0.418, 10.433], [9.351, 5.094, 1.658], [7.902, 7.354, 4.187], [4.605, 4.342, 11.449], [0.075, 6.4, 2.147], [5.992, 4.181, 3.542], [4.267, 11.51, 0.124], [3.657, 8.944, 4.879], [2.903, 3.206, 6.936], [2.184, 1.528, 11.118], [9.661, 9.968, 9.148], [11.395, 0.561, 10.357], [7.251, 11.381, 7.614], [2.341, 7.436, 1.449], [4.887, 8.914, 11.218], [7.116, 2.885, 9.013], [9.655, 5.942, 10.453], [4.9, 2.311, 9.891], [7.005, 10.271, 0.993], [10.536, 6.549, 4.695], [11.344, 11.153, 6.816], [4.534, 0.292, 5.452], [0.87, 9.858, 9.009], [8.551, 7.838, 0.935], [9.794, 3.762, 8.96], [5.349, 0.29, 2.747], [5.448, 9.08, 2.742], [3.242, 9.137, 7.656], [0.581, 4.387, 3.599], [0.645, 4.792, 8.275], [10.515, 1.547, 3.622]], "Ta": [[9.332, 11.483, 3.726], [5.843, 4.076, 9.828], [5.147, 2.124, 2.913], [8.21, 0.221, 0.501], [10.562, 5.334, 3.315], [8.352, 4.186, 7.789], [7.337, 3.761, 4.863], [4.315, 10.412, 4.044], [5.919, 0.916, 9.008], [2.95, 3.208, 0.093], [2.6, 4.599, 8.113], [11.263, 5.004, 9.915], [2.758, 7.542, 5.909], [10.992, 10.159, 10.378], [4.236, 9.007, 9.248], [1.486, 7.915, 11.435], [10.253, 1.989, 9.95], [5.947, 6.448, 7.338], [0.69, 0.69, 3.851], [5.668, 4.861, 1.645], [8.458, 6.073, 0.434], [5.118, 10.1, 1.07], [2.448, 0.07, 0.783], [1.4, 10.273, 7.278], [2.997, 1.595, 5.802], [6.494, 0.421, 5.899]], "Zr": [[7.443, 8.384, 2.63], [9.043, 7.37, 5.812], [1.957, 5.703, 2.619], [9.363, 10.89, 7.334]]}}, "structure_relaxed_by_dft": {"cubic_cell_side_angstrom": 11.475, "positions_angstrom": {"O": [[1.243, 0.837, 2.074], [1.897, 4.196, 1.115], [4.865, 10.808, 9.039], [1.485, 10.051, 0.112], [2.508, 3.988, 9.832], [7.248, 7.523, 6.823], [0.954, 6.194, 10.672], [9.197, 5.593, 7.023], [9.49, 9.133, 6.431], [6.944, 4.899, 11.244], [8.859, 4.328, 4.053], [5.352, 7.635, 8.724], [8.677, 9.778, 3.194], [3.69, 2.126, 1.588], [2.724, 8.158, 10.07], [3.346, 10.349, 2.16], [8.508, 0.198, 5.437], [3.896, 2.506, 4.292], [7.047, 5.335, 8.725], [6.188, 10.283, 4.904], [11.101, 8.417, 11.206], [1.207, 8.717, 6.114], [11.08, 10.633, 3.936], [6.661, 4.834, 6.23], [2.459, 6.376, 7.452], [4.584, 6.828, 6.114], [8.268, 0.83, 2.33], [6.747, 6.379, 1.754], [5.412, 1.55, 7.166], [2.251, 6.449, 4.497], [6.177, 2.892, 1.485], [4.599, 4.914, 8.513], [2.48, 11.374, 4.385], [1.263, 1.946, 5.225], [2.51, 0.324, 7.168], [8.256, 2.858, 6.362], [9.647, 10.689, 0.362], [9.004, 1.887, 11.315], [4.052, 5.354, 2.268], [6.618, 1.874, 4.507], [11.443, 3.408, 10.759], [9.621, 1.199, 8.436], [7.017, 0.456, 10.443], [9.353, 5.085, 1.624], [7.939, 7.275, 4.148], [4.595, 4.337, 11.403], [0.091, 6.434, 2.159], [5.996, 4.141, 3.5], [4.225, 11.426, 0.093], [3.626, 8.9, 4.862], [2.945, 3.225, 6.9], [2.175, 1.512, 11.027], [9.573, 9.958, 9.162], [11.363, 0.549, 10.426], [7.225, 11.396, 7.625], [2.375, 7.419, 1.457], [4.932, 8.844, 11.148], [7.066, 2.859, 8.932], [9.627, 5.969, 10.38], [4.85, 2.33, 9.866], [6.987, 10.213, 1.017], [10.555, 6.496, 4.734], [11.319, 11.162, 6.734], [4.523, 0.279, 5.406], [0.819, 9.854, 8.975], [8.577, 7.838, 0.974], [9.737, 3.751, 8.981], [5.35, 0.249, 2.711], [5.396, 9.017, 2.728], [3.215, 9.12, 7.612], [0.588, 4.351, 3.549], [0.62, 4.739, 8.202], [10.476, 1.561, 3.665]], "Ta": [[9.306, 11.446, 3.737], [5.824, 4.082, 9.788], [5.142, 2.09, 2.88], [8.154, 0.244, 0.534], [10.538, 5.328, 3.306], [8.332, 4.144, 7.754], [7.337, 3.723, 4.834], [4.287, 10.358, 4.009], [5.889, 0.938, 8.973], [2.951, 3.184, 0.063], [2.584, 4.612, 8.074], [11.223, 5.001, 9.853], [2.718, 7.521, 5.898], [10.922, 10.116, 10.389], [4.22, 8.983, 9.214], [1.469, 7.889, 11.425], [10.255, 1.993, 9.976], [5.927, 6.41, 7.302], [0.7, 0.7, 3.858], [5.676, 4.835, 1.623], [8.453, 6.087, 0.416], [5.096, 10.036, 1.053], [2.411, 0.079, 0.767], [1.394, 10.249, 7.253], [3.023, 1.609, 5.799], [6.463, 0.406, 5.877]], "Zr": [[7.419, 8.345, 2.634], [9.054, 7.348, 5.811], [1.97, 5.678, 2.602], [9.354, 10.894, 7.336]]}}, "run_times": ["melt and quench on the learned potential PET-MAD-S 1.6 (with VASP's single points, to correct its pressure), 6 runs (100 to 103 atoms): 4,658 to 5,398 s each on 4 vCPUs (AMD EPYC, Intel Xeon).", "r²SCAN+rVV10 relaxation in VASP, 6 runs (100 to 103 atoms): 427 to 4,885 s each on 16 vCPUs (AMD EPYC, Intel Xeon).", "r²SCAN response to a field in VASP, 4 runs (100 to 103 atoms): 1,276 to 4,149 s each on 16 vCPUs (AMD EPYC, Intel Xeon).", "r²SCAN+rVV10 force constants in VASP, 4 runs (100 to 103 atoms): 489 to 752 s each on 16 vCPUs (AMD EPYC).", "r²SCAN+rVV10 elastic constants in VASP, 6 runs (100 to 103 atoms): 877 to 1,631 s each on 16 vCPUs (AMD EPYC, Intel Xeon).", "HSE06 levels in VASP, 4 runs (100 to 103 atoms): 223 to 385 s each on 16 vCPUs (AMD EPYC, Intel Xeon).", "r²SCAN optical spectrum in VASP, 4 runs (100 to 103 atoms): 526 to 1,095 s each on 16 vCPUs (AMD EPYC, Intel Xeon).", "r²SCAN response to a field in VASP (again, by damped steps, as the Born charges had missed their sum rule) (103 atoms): 3,042 s on 16 vCPUs (AMD EPYC)."]}